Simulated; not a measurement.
{"formula": "MnPd3", "space_group": "I4/mmm", "property": "core-level shift in X-ray photoemission", "of": {"line": "Pd 3d", "reference": "palladium, in space group 225"}, "method": {"name": "r²SCAN without spin–orbit coupling, with a core electron lifted to the Fermi level on one atom in a supercell of 64 atoms, and the valence electrons relaxed (ΔSCF). Our own script subtracts the reference crystal's result", "program": "VASP 6.6.1", "known_error": "Our only tests on magnets were ten lines of Fe, Co, Ni, NiO, Co₃Sn₂S₂, CuBi₂O₄ and VN (to which r²SCAN gives moments), of which divalent Cu's lay 1.5 eV below the measured one, and the others from 0.7 below to 0.4 above, while in ionic oxides without moments most lines were about 1 eV too high."}, "notes": ["The sites of Pd are numbered as the structure lists them, and a value without a site is the mean over its atoms.", "A positive shift is a higher binding energy than the reference's. The initial-state part is from the level's depth in the ground state, and the screening part is positive where the hole is screened less well than in the reference. Satellites, vibrations and surfaces are left out.", "The level's depth is from the crystal's own cell, and the screening part from two runs of the supercell with the same settings, with the hole and without. There the hole's atom is a species of its own, and the others may have softer PAW files.", "The reference was calculated at its measured structure.", "The remaining notes are on the crystal's structure and ground state.", "r²SCAN can give a metal moments that are too large, or that the real one lacks, and can choose the wrong order."], "values": {"binding_energy_from_the_fermi_level_eV": 335.49, "binding_energy_shift_eV": 0.41, "initial_state_part_eV": 0.03, "screening_part_eV": 0.38, "binding_energy_from_the_fermi_level_by_site_eV": {"Pd1": 335.45, "Pd2": 335.53, "Pd3": 335.49}, "binding_energy_shift_by_site_eV": {"Pd1": 0.37, "Pd2": 0.45, "Pd3": 0.41}, "initial_state_part_by_site_eV": {"Pd1": 0.01, "Pd2": 0.05, "Pd3": 0.03}, "screening_part_by_site_eV": {"Pd1": 0.36, "Pd2": 0.4, "Pd3": 0.38}, "counted_from": "the Fermi level", "reference_counted_from": "the Fermi level"}, "structure": {"cell": {"a": 3.897, "c": 15.654}, "sites": [["Mn", "4e", 0, 0, 0.1243], ["Pd", "4c", 0, 0.5, 0], ["Pd", "4d", 0, 0.5, 0.25], ["Pd", "4e", 0, 0, 0.3749]], "relaxed_in": "r²SCAN", "starting_structure": "a measured one from the Crystallography Open Database"}, "ground_state": {"method": "r²SCAN", "program": "our DFT code", "energy_above_hull_meV_per_atom": 0, "magnetic_order": "antiferromagnetic"}, "notes_on_the_results": {"notes": ["The spins were started in the crystal's antiferromagnetic order. The reference, palladium, is calculated with no moments allowed, so any shift includes what the moments themselves do."]}, "run_times": {"this_property": ["VASP, r²SCAN ground state with its core levels, 2 runs: 15 s (1 atom, 24×24×24 k-mesh) and 26 min (16 atoms, 392 k-points, spin-polarised) on 16 vCPUs (AMD EPYC).", "VASP, r²SCAN ΔSCF core-level binding energy from a ground state and a core-hole run, 4 runs: from 4.9 min (27 atoms, 4×4×4 k-mesh) to 3.0 h (64 atoms, 32 k-points, spin-polarised) on 16 vCPUs (AMD EPYC), summing to 4.7 h.", "Together these used 82 vCPU-hours.", "Its runs, timed or not, include those on its reference."]}}